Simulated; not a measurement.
{"formula": "SrCuScSe3", "space_group": "P2_1/m", "property": "point defect", "of": {"defect": "interstitial H"}, "method": {"name": "HSE06 supercell at one k-point, with the atoms held where r²SCAN left them after a search in PBEsol, and corrected for its size", "program": "VASP 6.6.1, with our DFT code for the band gap and the permittivities, our DFT code for the step to the valence-band top, and pydefect 0.10.1 for the correction", "known_error": "Hydrogen's levels were 0.09 eV from measured ones on average in eight semiconductors. Any check of this hybrid's levels against measurement, here or in the notes, used r²SCAN's step from the supercell's highest filled level to the valence-band top. None was repeated with the hybrid's own step, which is used here. That step is calculated in our DFT code, and is taken to be the same in VASP."}, "notes": ["Charges from +1 to −1 were calculated, in a supercell of 48 atoms whose images lie 10.4 Å apart. There, at one mean-value k-point, away from Γ, VASP relaxed twelve defect structures with PBEsol, and then, with r²SCAN, the best at each charge that the defect held. A relaxation stops, often at its first step in the second functional, once it is predicted to gain under 4 meV more in the first or 8 meV in the second, and that gain is counted. One that runs out of steps may have up to 50 meV left. The size correction (after Kumagai and Oba) uses a static permittivity of 12.4 to 18.1 by axis.", "Only its likeliest places were calculated, so a lower one may have been missed. Only the nearest neighbours are listed, so longer bonds may be left out.", "The remaining notes are on the crystal's structure and ground state.", "r²SCAN puts Cu's and Ag's filled d levels too high, so such a compound's gap is typically 0.6 to 1.1 eV too narrow, and can close."], "caution": "The crystal's structure or ground state is in some doubt; see the notes after the results.", "structure": {"cell": {"a": 8.25, "b": 3.975, "c": 8.936, "beta": 105.5}, "sites": [["Sr", "2e", 0.1986, 0.25, 0.2465], ["Cu", "2e", 0.0796, 0.25, 0.5853], ["Sc", "2e", 0.676, 0.25, 0.1618], ["Se", "2e", 0.1067, 0.25, 0.8649], ["Se", "2e", 0.5533, 0.25, 0.8432], ["Se", "2e", 0.7656, 0.25, 0.4726]], "relaxed_in": "r²SCAN", "starting_structure": "a calculated one from the Open Quantum Materials Database"}, "values": {"host_band_gap_eV": 1.3, "stable_charges": [1, -1], "transition_levels": [{"charges": "+1/-1", "above_valence_band_eV": 0.93, "below_conduction_band_eV": 0.37}]}, "ground_state": {"method": "r²SCAN", "program": "our DFT code", "energy_above_hull_meV_per_atom": 6, "magnetic_order": "none"}, "notes_on_the_results": {"notes": ["VASP then ran HSE06 on three of the defect's structures and on the perfect cell, with the atoms held. Those are the states that were stable in r²SCAN or might become so, and the hybrid hasn't tested any other charge. The valence-band top is the perfect cell's highest level, moved by HSE06's own step from its k-point to the true top, and the gap of 1.3 eV is HSE06's by our DFT code. The step from the perfect cell's highest filled level to the valence-band top is 0.37 eV, by two HSE06 runs in our DFT code on r²SCAN's structures: the perfect supercell at its one k-point, and the crystal's own cell on a k-mesh. Having only one k-point shifts that level, usually downwards through the exact exchange, and counting the step from it cancels that error.", "As the Fermi level rises through the gap, the defect's charge goes from +1 to −1. (+1/−1) lies 0.93 eV above the valence-band top and 0.37 eV below the conduction-band bottom. It takes more than one electron at once (negative U), and there the charge 0 lies 0.30 eV higher.", "Counting from the valence-band top, the study from r²SCAN's energies, in the same gap, has (+1/−1) at 0.93 eV.", "At a charge of +1, it has 1 Se at 1.60 Å and 1 Cu at 1.76 Å. At a charge of −1, it has 1 Cu at 1.82 Å and 2 Sc at 1.92 Å.", "The remaining notes are on the crystal's structure and ground state.", "The crystal lies 6 meV per atom above another structure of this formula, one from OQMD in space group Cmcm."]}, "run_times": {"this_property": ["Our DFT code, r²SCAN single point (12 atoms, 36 k-points): 12 s on 4 vCPUs (AMD EPYC).", "Our DFT code, HSE06 single point with band energies (12 atoms, 48 k-points, bands at 1 k-point): 1.7 min on 16 vCPUs (AMD EPYC).", "Our DFT code, r²SCAN single point with band energies (12 atoms, 72 k-points, bands at 4 k-points): 20 s on 4 vCPUs (AMD EPYC).", "Our DFT code, r²SCAN DFPT Γ-point phonons, permittivity and Born charges with their ground state (12 atoms, 144 k-points, further k-points of its own for the field's response): 2.5 min on 16 vCPUs (AMD EPYC).", "pydefect, finite-size charge corrections, 14 runs: 2 to 3 s each on 4 vCPUs (AMD EPYC), summing to 35 s.", "Our DFT code, HSE06 single point of the perfect supercell for the step to the valence-band top (48 atoms, 1 k-point): 47 s on 16 vCPUs (Intel Xeon).", "Our DFT code, HSE06 single point with band edges for the step to the valence-band top (12 atoms, 84 k-points): 54 s on 16 vCPUs (Intel Xeon).", "Its runs, timed or not, include those on the perfect crystal, and the semilocal search for the defect's structures."]}}